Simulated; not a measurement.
{"formula": "InO", "space_group": "I4/mmm", "property": "band gap", "method": {"name": "HSE06, without phonons or spin–orbit coupling, but for the values that name the coupling", "program": "dft", "known_error": "In our tests on 31 oxides and halides of Zn, Cd, Ga, In, Ge, Sn or Sb, HSE06's gap was nearly always narrower than the measured one, by 0.55 eV on average."}, "notes": ["Coordinates of k are in the reciprocal axes of the conventional cell."], "values": {"band_gap_eV": 1.64, "gap_type": "direct", "valence_top_at": "zone-boundary point k = (0, 0, 1)", "conduction_bottom_at": "zone-boundary point k = (0, 0, 1)", "least_direct_gap_eV": 1.64, "band_gap_with_spin_orbit_eV": 1.65}, "structure": {"cell": {"a": 3.914, "c": 9.507}, "sites": [["In", "4e", 0, 0, 0.1458], ["O", "4d", 0, 0.5, 0.25]], "relaxed_in": "r²SCAN", "starting_structure": "a calculated one from the Alexandria database"}, "ground_state": {"method": "r²SCAN", "program": "dft", "energy_above_hull_meV_per_atom": 0, "band_gap_eV": 1.07, "magnetic_order": "none"}, "notes_on_the_results": {"notes": ["The gap with spin–orbit coupling is HSE06's, plus the 0.01 eV that the coupling adds to the gap in r²SCAN on this structure."]}, "run_times": {"this_property": ["HSE06 single point with band energies (4 atoms, 243 k-points, bands at 1 k-point): 21 s on 16 vCPUs (AMD EPYC).", "r²SCAN+SOC single point with band energies (4 atoms, 128 k-points, with a search for the band edges): 9 s on 4 vCPUs (AMD EPYC).", "Together these used 6.2 vCPU-minutes.", "Of these, the runs added for a study of the band edges with spin–orbit coupling used 36 vCPU-seconds."]}}